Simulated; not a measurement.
{"formula": "Hf2Co3Ga", "space_group": "P6_3/mmc", "property": "electric field gradients and quadrupole couplings", "method": {"name": "r²SCAN", "program": "dft", "known_error": "In our tests on 74 crystals, none a known magnet or with a U, 83 quadrupole couplings lay typically 10% from the measured ones, but small ones can be far off, and in four salts with nearly degenerate d orbitals Fe's Mössbauer splittings were mostly 1.6 to 3 times too large."}, "notes": ["The gradients are for atoms at rest. Vzz is the tensor's principal value of largest size. A coupling is the size of eQVzz/h, for the isotope's tabulated quadrupole moment Q (Stone, IAEA, INDC(NDS)-0833, 2021).", "Spin–orbit coupling is left out, which can move the gradients at and beside Hf. In our tests it moved some heavy elements' by next to nothing, and Bi's in Bi₂Se₃ by over half.", "The gradients are those of the magnetic state, whose order, uneven filling of the orbitals or slight distortion can give a site a gradient or an asymmetry that the structure's symmetry forbids. Where it makes a site's atoms differ, the largest is given. An NQR line leaves out the hyperfine field of that order, which would split it.", "The remaining notes are on the crystal's structure and ground state.", "r²SCAN puts the magnetic metals Cr, Fe and Co too low in energy beside many of their compounds, so one that has been made can seem unstable, most of all where that element is among its competing phases.", "r²SCAN can give a metal moments that are too large, or that the real one lacks, and can choose the wrong order."], "caution": "Some of these results are doubtful; see the notes after them.", "values": {"sites": {"Hf": {"Vzz_1e21_V_per_m2": -1.31, "asymmetry": 0.0, "isotope": "177Hf", "quadrupole_coupling_size_MHz": 106, "highest_NQR_line_MHz": 22.8}, "Co": {"Vzz_1e21_V_per_m2": -3.14, "asymmetry": 0.81, "isotope": "59Co", "quadrupole_coupling_size_MHz": 31.9, "highest_NQR_line_MHz": 6.35}, "Ga": {"Vzz_1e21_V_per_m2": -0.88, "asymmetry": 0.0, "Vzz_axis": "along c", "isotope": "69Ga", "quadrupole_coupling_size_MHz": 3.63, "highest_NQR_line_MHz": 1.81}}}, "structure": {"cell": {"a": 4.928, "c": 8.146}, "sites": [["Hf", "4f", "1/3", "2/3", 0.0703], ["Co", "6h", 0.8262, 0.6524, 0.25], ["Ga", "2a", 0, 0, 0]], "relaxed_in": "r²SCAN", "starting_structure": "a calculated one from the Alexandria database"}, "ground_state": {"method": "r²SCAN", "program": "dft", "energy_above_hull_meV_per_atom": 74, "magnetic_order": "antiferromagnetic"}, "notes_on_the_results": {"notes": ["By Löwdin's projections, Ga's p orbital along the axis of Vzz holds 0.99 electrons, and the two across it 0.98 each on average. These counts move charge from anions to cations, so they compare only between sites with like neighbours, and to about 0.03 electron. In our tests an imbalance of under 0.2 electron followed the gradient poorly.", "At Hf and Co, a coarser mesh of k-points may change the gradient by up to a quarter, or by 0.04 × 10²¹ V/m² where it is small.", "Where the asymmetry is near 1, Vzz's sign and axis say little."]}, "run_times": {"this_property": ["r²SCAN single point with electric field gradients, 2 runs (12 atoms, spin-polarised): 90 s (1,352 k-points) and 92 s (600 k-points) on 16 vCPUs.", "r²SCAN single point (12 atoms, 600 k-points, spin-polarised): 68 s on 16 vCPUs (AMD EPYC).", "Together these used 67 vCPU-minutes."]}}